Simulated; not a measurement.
{"material": "amorphous Ge₁₉As₁₇Se₆₄", "nominal_atomic_percent": {"As": 17.0, "Ge": 19.0, "Se": 64.0}, "how_its_cells_were_made": "A learned potential (a NEP) cooled 6 melts of about 100 atoms (starting temperature 1200 K) at 0.7 K/ps, under 0.3 GPa, and another, PET-MAD, annealed them. VASP, in r²SCAN+rVV10 without spin, then relaxed each glass's atoms and volume at 0 K. The melts were cooled under a load, which was chosen to bring six trial glasses near their measured densities. So fast a quench leaves more disorder than a real glass has, and the composition may really crystallise or unmix.", "cell": "Number 2 of 6. One cell's values scatter about the glass's.", "atoms_in_the_cell": {"As": 18, "Ge": 19, "Se": 65}, "structure": {"method": "A learned potential's quench, last relaxed in r²SCAN+rVV10 by our DFT code.", "cubic_cell_side_angstrom": 14.595, "positions_angstrom": {"As": [[9.53, 5.48, 2.25], [13.63, 13.8, 7.75], [3.42, 12.02, 14.1], [9.0, 3.47, 10.39], [0.03, 8.31, 0.06], [9.33, 8.21, 7.32], [13.57, 8.97, 7.14], [2.93, 1.12, 0.0], [7.84, 14.02, 1.83], [11.28, 6.01, 5.58], [13.31, 1.1, 10.4], [2.38, 2.36, 3.45], [13.9, 7.96, 9.42], [11.06, 3.24, 7.58], [0.01, 11.5, 13.21], [7.13, 12.7, 10.29], [13.19, 13.99, 3.32], [3.59, 4.96, 5.73]], "Ge": [[0.26, 11.25, 4.8], [0.75, 6.26, 11.76], [10.92, 9.44, 9.83], [7.73, 8.28, 3.71], [6.9, 6.28, 9.56], [9.97, 0.51, 4.63], [1.96, 3.34, 11.58], [4.21, 4.91, 9.15], [5.16, 11.34, 11.07], [5.05, 6.79, 3.1], [5.59, 10.8, 4.48], [4.09, 3.98, 1.24], [14.13, 8.6, 3.64], [12.28, 1.09, 0.43], [10.59, 3.44, 14.0], [7.06, 0.75, 5.2], [7.78, 11.43, 13.54], [5.12, 14.07, 7.79], [4.38, 10.99, 7.58]], "Se": [[8.77, 14.41, 6.58], [12.82, 2.77, 13.45], [4.65, 14.04, 14.5], [10.93, 7.25, 8.9], [0.69, 10.69, 7.09], [5.21, 5.99, 0.87], [11.36, 3.82, 9.93], [4.07, 9.42, 5.92], [13.51, 7.16, 1.88], [9.43, 4.97, 6.78], [12.87, 4.57, 6.7], [5.09, 1.39, 6.36], [8.47, 2.33, 4.12], [0.68, 13.57, 4.45], [12.68, 10.43, 4.24], [2.95, 6.66, 4.11], [2.67, 6.01, 7.69], [8.0, 10.12, 5.07], [9.04, 2.39, 12.53], [1.46, 1.25, 12.61], [7.35, 11.72, 1.27], [11.07, 0.19, 10.23], [11.55, 13.48, 14.43], [13.23, 10.25, 0.13], [13.47, 6.88, 13.07], [4.41, 9.68, 9.52], [3.02, 12.98, 7.85], [7.3, 8.4, 8.61], [10.27, 2.04, 1.29], [3.13, 12.39, 11.73], [9.94, 10.51, 7.95], [5.75, 8.99, 2.44], [12.87, 13.07, 12.52], [14.14, 1.07, 1.89], [2.5, 5.21, 12.97], [4.67, 2.67, 13.96], [6.43, 12.18, 7.14], [1.53, 8.04, 10.38], [11.45, 4.71, 3.53], [6.83, 6.23, 4.57], [11.38, 13.29, 8.43], [9.74, 7.88, 2.55], [6.3, 4.52, 8.07], [6.0, 0.19, 9.87], [1.47, 9.92, 3.23], [4.74, 2.95, 3.28], [0.1, 4.36, 10.46], [13.63, 1.62, 8.05], [7.78, 13.52, 12.45], [12.26, 0.91, 5.01], [1.72, 3.48, 5.47], [1.76, 3.91, 1.65], [1.26, 12.9, 0.16], [13.16, 10.1, 10.25], [6.14, 13.91, 3.54], [3.6, 2.77, 9.99], [8.51, 5.66, 11.18], [6.08, 9.96, 12.79], [9.91, 10.36, 13.53], [0.02, 13.69, 9.95], [10.36, 5.73, 14.57], [9.89, 13.39, 2.99], [4.9, 6.39, 10.86], [14.44, 7.26, 5.6], [9.69, 8.82, 11.8]]}}, "density": {"method": "The volume that VASP's r²SCAN+rVV10 gave after the learned potential's quench.", "known_error": "It was about 4% under the measured density in 32 chalcogenide glasses and films.", "g_per_cm3": 4.2}, "thermal_conductivity": {"method": "Calculated by the harmonic theory of Allen and Feldman, in r²SCAN+rVV10 without spin, by our plane-wave PAW DFT code. That relaxed the cell's atoms again at its volume, to 0.003 eV/Å, and found its force constants by perturbation theory, at 300 eV and Γ. They were interpolated to 4×4×4 wavevectors, with the long-ranged forces of the Born charges. A mode's diffusivity sums its couplings to the others by the heat flux, and we gave that sum's delta function a Gaussian's standard deviation of 0.4 meV, which is four spacings of the lower half of the modes. The modes have Bose–Einstein statistics, and the structure is frozen at every temperature. Anharmonicity, the long free paths of sound waves, any electrons' heat and a film's interfaces are left out.", "known_error": "It usually reads low, and it failed its check on changes. For about 35 chalcogenide glasses and films at room temperature, it gave a median of about 0.75 of the measured value, and 0.6 to 1.15 for eight in ten. Most bulk selenides read about 0.7, as did Ge₂Sb₂Te₅, the best-measured film, while one laboratory's films and two Te-rich glasses mostly read high. It followed the changes among bulk Ge–Ga–Se glasses, but among like tellurides it did worse than assuming none. Other temperatures are unchecked, and many such glasses soften or crystallise below 600 K.", "at_300_k_w_per_m_k": 0.141, "along_x_y_and_z_at_300_k_w_per_m_k": [0.117, 0.129, 0.179], "by_temperature_w_per_m_k": {"100 K": 0.125, "150 K": 0.134, "200 K": 0.138, "250 K": 0.14, "300 K": 0.141, "400 K": 0.143, "500 K": 0.143, "600 K": 0.144}}, "dielectric_response": {"method": "Perturbation theory in r²SCAN+rVV10 by our DFT code, on one shifted k-point, with the ions' part from the harmonic modes at Γ. One soft mode can dominate that part in a cell.", "known_error": "These weren't checked against measurements, and defect levels in a quenched cell's gap can inflate them. In 99 chalcogenide cells the electronic constant was a median 6% above that of a method in VASP, and the static one 9%.", "electronic_dielectric_constant": 6.6, "static_dielectric_constant": 8.87, "mean_born_charges_e": {"As": 1.6, "Ge": 2.3, "Se": -1.12}}, "run_times": ["r²SCAN+rVV10 relaxation, perturbation theory with a field and Allen–Feldman sums in our DFT code (102 atoms): 1,164 s on 16 vCPUs (AMD EPYC)."]}